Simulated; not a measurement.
{"formula": "La2Ir", "space_group": "P-3m1", "property": "Mössbauer parameters", "of": {"nucleus": "193Ir"}, "method": {"name": "r²SCAN+rVV10", "program": "dft", "known_error": "These runs use's own PAW data, which differ from the ground state's."}, "notes": ["Spin–orbit coupling is left out, which can move the gradients at and beside Ir. In our tests it moved some heavy elements' by next to nothing, and Bi's in Bi₂Se₃ by over half."], "structure": {"cell": {"a": 4.227, "c": 6.684}, "sites": [["La", "2d", "1/3", "2/3", 0.223], ["Ir", "1a", 0, 0, 0]], "relaxed_in": "r²SCAN+rVV10", "starting_structure": "a calculated one from the Alexandria database"}, "values": {"sites": {"Ir": {"isomer_shift_mm_per_s": 3.87, "quadrupole_splitting_mm_per_s": -0.33, "Vzz_1e21_V_per_m2": -2.16, "asymmetry": 0, "Vzz_axis": "along c"}}}, "ground_state": {"method": "r²SCAN+rVV10", "program": "dft", "energy_above_hull_meV_per_atom": 53, "magnetic_order": "none"}, "notes_on_the_results": {"notes": ["The parameters are for atoms at rest. Velocities are for the γ ray of 73 keV. The splitting has the sign of eQVzz, for the ground level's tabulated quadrupole moment Q of +751 mb (Stone, IAEA, INDC(NDS)-0833, 2021).", "By Löwdin's projections in the DFT code, Ir's d orbitals hold 8.11 electrons, and dxy + dx²−y² − (dxz + dyz)/2 − dz² is −0.03, with z along the axis of Vzz. These counts move charge from anions to cations, so they compare only between sites with like neighbours, and to about 0.03 electron. A positive imbalance makes Vzz more positive, but uneven p orbitals, which aren't counted, often outweigh it.", "The isomer shift is against Ir metal, from the density at the nucleus by a straight line that is fitted to the measured shifts of 7 sites. So few sites make the known error itself unsure, and five of them are complex ions, which we calculated in salts of our own choice.", "The remaining notes are on the crystal's structure and ground state.", "Another structure of this formula, one from Alexandria in space group Pnma, lies 26 meV per atom below the crystal."]}, "run_times": {"this_property": ["r²SCAN+rVV10 single point with electric field gradients (3 atoms, 12,348 k-points): 2.8 min on 4 vCPUs (Intel Xeon).", "r²SCAN+rVV10 single point with electric field gradients on a coarser k-mesh as a check (3 atoms, 4,356 k-points): 36 s on 4 vCPUs (Intel Xeon).", "r²SCAN+rVV10 single point (3 atoms, 2,430 k-points): 17 s on 4 vCPUs (AMD EPYC).", "Together these used 15 vCPU-minutes."]}}